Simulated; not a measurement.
{"formula": "Ge5Si11", "space_group": "P1", "property": "orbital make-up of the electronic states", "method": {"name": "r²SCAN, with Löwdin's projections of the states", "program": "our DFT code", "known_error": "In our tests on 61 crystals, our DFT code and VASP agreed within 0.05 eV on a centre and 1 point on a share nine times in ten, but another choice of orbitals often changes a share by 10 to 60% of itself, and typically moves a centre by 0.1 eV, or by 0.3 for an early metal's d and 0.7 for a metal's p."}, "notes": ["Our DFT code projects the states on free atoms' orbitals, made orthogonal by Löwdin's method, and our own script averages over energy, so counts and shares are approximate.", "A shell's centre is the mean energy of the middle 80% of its filled states, over all its element's atoms, and its marks are the means around their 10% and 90% points. Its count includes its share of the bonds, so a formally empty shell has one too.", "Energies are from the valence-band top, and states are counted down to −17 eV. A shell may have gaps between its marks, so its centre is a mean and needn't be a level. Weight in a distant band can pull a mark far out, and the centre too.", "The shares of the highest filled and the lowest empty state are means over any states that are degenerate with them. Those within 0.3 eV can differ, since a flatter band nearby can outweigh that state.", "The rest of the states lies in shells that aren't named, such as most elements' outer s, or in no orbital, as between the atoms."], "structure": {"cell": {"a": 6.746, "b": 10.302, "c": 10.305, "alpha": 81.78, "beta": 83.75, "gamma": 70.9}, "sites": [["Ge", "1a", 0, 0, 0], ["Ge", "1a", 0.0013, 0.2508, 0.2503], ["Ge", "1a", 0.0026, 0.8747, 0.3742], ["Ge", "1a", 0.3691, 0.6746, 0.7389], ["Ge", "1a", 0.3714, 0.4253, 0.4813], ["Ge", "1a", 0.3717, 0.0438, 0.6137], ["Ge", "1a", 0.4945, 0.4347, 0.6925], ["Ge", "1a", 0.5025, 0.1852, 0.4357], ["Ge", "1a", 0.8722, 0.7317, 0.5514], ["Ge", "1a", 0.8784, 0.3563, 0.674], ["Si", "1a", 0.0007, 0.6251, 0.1265], ["Si", "1a", 0.0001, 0.375, 0.8795], ["Si", "1a", 0.3711, 0.2931, 0.8657], ["Si", "1a", 0.3738, 0.547, 0.1104], ["Si", "1a", 0.3794, 0.17, 0.2313], ["Si", "1a", 0.3799, 0.7965, 0.3585], ["Si", "1a", 0.379, 0.9191, 0.9877], ["Si", "1a", 0.4966, 0.8105, 0.5621], ["Si", "1a", 0.4995, 0.3132, 0.0637], ["Si", "1a", 0.4984, 0.0608, 0.8183], ["Si", "1a", 0.5018, 0.9369, 0.1881], ["Si", "1a", 0.5021, 0.5654, 0.3095], ["Si", "1a", 0.5016, 0.6868, 0.9424], ["Si", "1a", 0.8707, 0.2367, 0.0467], ["Si", "1a", 0.8691, 0.9836, 0.7972], ["Si", "1a", 0.8729, 0.8577, 0.1716], ["Si", "1a", 0.8733, 0.4874, 0.2967], ["Si", "1a", 0.874, 0.608, 0.9262], ["Si", "1a", 0.8781, 0.1089, 0.424], ["Si", "1a", 0.992, 0.7503, 0.7565], ["Si", "1a", 0.9959, 0.499, 0.4985], ["Si", "1a", 0.9955, 0.1208, 0.627]], "relaxed_in": "r²SCAN", "starting_structure": "a calculated one from the Open Quantum Materials Database"}, "values": {"filled_shells": {"Ge 4s": {"electrons_per_atom": 1.3, "centre_eV": -9.31, "lower_mark_eV": -11.8, "upper_mark_eV": -5.0}, "Ge 4p": {"electrons_per_atom": 2.8, "centre_eV": -3.61, "lower_mark_eV": -8.7, "upper_mark_eV": -1.3}, "Si 3p": {"electrons_per_atom": 2.8, "centre_eV": -3.8, "lower_mark_eV": -8.8, "upper_mark_eV": -1.4}}, "shares_within_0.3_eV_of_the_valence_band_top_percent": {"Si 3p": 60, "Ge 4p": 36, "the rest": 3}, "shares_within_0.3_eV_of_the_conduction_band_bottom_percent": {"Si 3p": 42, "Ge 4p": 16, "Ge 4s": 12, "the rest": 30}, "shares_of_the_highest_filled_state_percent": {"Si 3p": 58, "Ge 4p": 38, "the rest": 3}, "shares_of_the_lowest_empty_state_percent": {"Si 3p": 42, "Ge 4p": 16, "Ge 4s": 11, "the rest": 31}}, "ground_state": {"method": "r²SCAN", "program": "our DFT code", "energy_above_hull_meV_per_atom": 7, "magnetic_order": "none"}, "notes_on_the_results": {"notes": ["The remaining notes are on the crystal's structure and ground state.", "At its size, the gap in r²SCAN is typically 20 to 40% too narrow, by our tests, and can be under half the real one."]}, "run_times": {"this_property": ["Our DFT code, r²SCAN single point with density of states (32 atoms, 45 k-points, 324-point k-mesh for the density of states): 3.6 min on 16 vCPUs (AMD EPYC)."]}}